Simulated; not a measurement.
{"formula": "Ca3HfZr2N6", "space_group": "C2/m", "property": "refractive index and optical absorption", "method": {"name": "r²SCAN by independent particles, moved to HSE06's gap, without excitons, local fields, phonons or spin–orbit coupling", "program": "dft", "known_error": "In our tests on 54 crystals with direct gaps over 1.2 eV, it missed the refractive index measured below the gap by 3% on average, while Abbe numbers were about a quarter too high, and absorption near the edge was often only half the measured."}, "notes": ["The onsets share the error of HSE06's gap. In our tests on 150 semiconductors to which it gave 1 to 4 eV, HSE06 missed the measured gap by 0.3 eV on average, and was up to about 1 eV too narrow in ionic ones.", "Coordinates of k are in the reciprocal axes of the conventional cell."], "caution": "Some of these results are doubtful; see the notes after them.", "values": {"refractive_index_at_long_wavelengths": 2.77, "electronic_permittivity": 7.69, "refractive_index_at_589_nm": 3.42, "refractive_index_at_589_nm_by_polarisation": {"at 34° from c": 3.28, "along b": 3.49, "at 49° from a": 3.5}, "birefringence_at_long_wavelengths": 0.16, "birefringence_at_589_nm": 0.223, "abbe_number": null, "onset_of_direct_absorption_at_1_per_μm_eV": 2.12, "onset_above_band_gap_eV": 0.71, "onset_of_direct_absorption_at_10_per_μm_eV": 2.26, "direct_absorption_at_589_nm_per_μm": 0.52, "efficiency_of_an_ideal_solar_cell_0.5_μm_thick_by_direct_absorption_percent": 12.4}, "structure": {"cell": {"a": 14.691, "b": 3.3, "c": 6.767, "beta": 105.31}, "sites": [["Ca", "2a", 0, 0, 0], ["Ca", "4i", 0.3335, 0, 0.6664], ["Hf", "2c", 0, 0, 0.5], ["Zr", "4i", 0.3337, 0, 0.1672], ["N", "4i", 0.1578, 0, 0.6016], ["N", "4i", 0.1744, 0, 0.0638], ["N", "4i", 0.4927, 0, 0.2718]], "relaxed_in": "r²SCAN", "starting_structure": "a calculated one from the Alexandria database"}, "ground_state": {"method": "r²SCAN", "program": "dft", "energy_above_hull_meV_per_atom": 1, "magnetic_order": "none"}, "notes_on_the_results": {"notes": ["Every transition is moved up by 0.59 eV, which makes the least direct gap 1.73 eV, as in HSE06. The band gap in HSE06 is 1.41 eV, and without phonons nothing is absorbed between the two.", "The transition across r²SCAN's least direct gap, at a point near k = (0.39, 0, −0.01), is forbidden or nearly so: its Kane energy 2|p|²/m is under 0.01 eV. The first transition at that point whose mean Kane energy is 1 eV or more lies 0.62 eV higher.", "Direct absorption that is under 1 per μm, but can still matter in a thick piece, begins at the least direct gap of 1.73 eV.", "The polarisations' onsets lie close together: their spread, from where one reaches 1 per μm to where all do, is 0.02 eV.", "Up to 9 eV, the mean ε₂, smoothed, has peaks of 7.0 at 4.4 eV and 9.1 at 8.5 eV.", "Light of 589 nm lies above the direct gap, so the index there is the real part of a complex one, which we haven't tested and which can change fast with the wavelength. The mean index rises by 0.1404 from 656 to 486 nm, for an Abbe number of 17.4, which doesn't count, since the crystal absorbs at or near those wavelengths.", "Sunlight (AM1.5G) offers 32.4 mA/cm² above the band gap of 1.41 eV, of which a film 500 nm thick on a mirror, with no reflection at its front, absorbs 12.4 by direct transitions. With only the radiative loss of a perfect absorber with that gap, a film's efficiency would be 12.4%. With so indirect a gap a real film also absorbs with a phonon's help, as silicon does, and could be far more efficient.", "The remaining notes are on the crystal's structure and ground state.", "At its size, the gap in r²SCAN is typically 20 to 40% too narrow, by our tests, and can be under half the real one."]}, "run_times": {"this_property": ["HSE06 single point with band energies (12 atoms, 96 k-points, bands at 2 k-points): 28 s on 16 vCPUs (AMD EPYC).", "r²SCAN single point with independent-particle optics, 2 runs (12 atoms, 240 k-points): 36 s (1 k-point for the optics, 46 empty bands) and 28 min (66 empty bands) on 4 vCPUs (AMD EPYC).", "Together these used 2.0 vCPU-hours."]}}